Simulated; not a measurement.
{"material": "amorphous Be₀.₅Zr₀.₅O₁.₀₉N₀.₂₇ on monolayer WS₂", "family": "amorphous insulators on monolayer channels", "design": {"channel": "WS2", "host": "Zr", "guest": "Be", "share": 0.5, "nitrogen": 0.2}, "what": "one periodic stack of amorphous Be₀.₅Zr₀.₅O₁.₀₉N₀.₂₇ and monolayer WS₂, with two interfaces", "formula": "Be28W12Zr28H8N16O64S24", "method": "A stack is periodic, with one perfect trigonal prismatic sheet of 12 formula units between the two faces of a film of the insulator. The film was melted and quenched alone by the learned potential PET-MAD, with every mass set to 25 u, and four hydrogens on each face, which extra anions balance (two H₂O in an oxide). Restraints kept it within 21 Å, the anions apart, and each hydrogen on an anion near its face. That potential, with D3's dispersion, laid the sheet on the film and set the stack's height. Then r²SCAN+rVV10 relaxed its atoms for up to about eight steps at Γ, and r²SCAN at one other k-point lined up the sheet and the film's middle by the potentials at their atoms. The insulator's edges are medians over 6 cells of the glass alone, which PET-MAD quenched and r²SCAN relaxed. They are from PBE0 with 1/ε∞ of exact exchange, in one snapshot of PET-MAD's zero-point and 300 K vibrations. The sheet is cut from the 2H crystal, as r²SCAN+rVV10 relaxes that. Its edges are the free sheet's in HSE06, each moved as spin–orbit coupling moves r²SCAN's. The code is our DFT code, but for the crystal, the spin–orbit shifts and the glass's ε∞, which are VASP's.", "check_against_measurements": {"summary": "This method failed its check, against 20 barriers for holes by photoemission on MoS₂ and WS₂ of one or more layers. A change of insulator was 1.31 eV off (root mean square), where 0.5 was allowed and predicting no change gives 1.28. The values were 1.0 eV off, and the worst, one each of TiO₂ and ZnO, 2.5 eV. Three changes of channel on silica were 0.95 eV off, against 0.57. Six conduction edges by internal photoemission were from 0.4 eV too low to 1.4 eV too high. These figures are from before hydrogen was tethered to the anions in the melt. The channel's gap, which the barrier for electrons subtracts, is unchecked, as are the density, the permittivity and the bonds.", "properties": {}}, "caveats": ["The barriers rest on the dipoles of the film's faces, which the potential and the assumed amount of hydrogen set, and the standard errors leave that out. The potential feels no long-range field, and nothing keeps a film unpolarised. So a stack's barriers are for the film's middle, between faces whose own can differ by 2 eV. An insulator that is grown on a sheet may meet it quite differently, and its screening of the sheet's gap isn't included.", "A stack has a gap if r²SCAN gives it over 0.3 eV at its one k-point. The others are averaged in, and the mean is unsound if they are the majority.", "By our own rule, a cell is partly crystallised if its cations' strongest Bragg peak is over half a perfect crystal's. Glassy ones have 0.15 to 0.4 of it, and some lie between.", "The hybrid's gaps of these glasses can miss those of real films by about 2 eV either way. Silica's is 9.9 eV against a measured 8.9 (Afanas'ev and Stesmans, 2000).", "The quick quench leaves defects in some films, such as molecules of water, or silicon with under four anions."], "against_photoemission": "This very pair wasn't compared. In the check's ZrO₂ on monolayer WS₂, the barrier for holes is 0.57 eV below one group's measured value. Nitrogen moves the valence edge, and this design may miss by another amount.", "this_stack": {"electron_barrier_ev": 1.568, "hole_barrier_ev": 0.964, "r2scan_gap_at_one_k_point_ev": 1.701}, "mean_of_all_stacks": {"electron_barrier_ev": 1.713, "hole_barrier_ev": 0.813, "percent_with_a_gap": 100.0}, "partly_crystallised": false, "strongest_bragg_peak_of_the_cations": 0.152, "closest_pair_across_without_hydrogen": {"atoms": "S–O", "angstrom": 3.02}, "hydrogens_on_no_anion": 0, "oxygens_with_two_or_more_hydrogens": 1, "quench_ps": 14.4, "structure_from_learned_potential": {"lattice_angstrom": [[10.97, 0.0, 0.0], [-5.485, 9.5, 0.0], [0.0, 0.0, 25.781]], "sites_fractional": [["W", 0.1637, 0.6581, 0.0649], ["S", 0.8308, 0.3255, 0.0041], ["S", 0.8306, 0.3262, 0.1253], ["W", 0.3308, 0.9934, 0.0649], ["S", 0.998, 0.6587, 0.0039], ["S", 0.9972, 0.6594, 0.1248], ["W", 0.1641, 0.1587, 0.0645], ["S", 0.8306, 0.8254, 0.0037], ["S", 0.8304, 0.825, 0.1249], ["W", 0.3305, 0.4921, 0.0641], ["S", 0.9966, 0.1584, 0.0047], ["S", 0.9976, 0.1593, 0.1253], ["W", 0.498, 0.8252, 0.0647], ["S", 0.1635, 0.4923, 0.0038], ["S", 0.1651, 0.4926, 0.1251], ["W", 0.4969, 0.3256, 0.0644], ["S", 0.1644, 0.9924, 0.0038], ["S", 0.1637, 0.9923, 0.1252], ["W", 0.6635, 0.6585, 0.0643], ["S", 0.33, 0.3251, 0.0034], ["S", 0.3304, 0.326, 0.1249], ["W", 0.8307, 0.9917, 0.0647], ["S", 0.4972, 0.6592, 0.0037], ["S", 0.4969, 0.6584, 0.125], ["W", 0.6641, 0.1595, 0.0647], ["S", 0.3308, 0.8258, 0.005], ["S", 0.3313, 0.8259, 0.1253], ["W", 0.8305, 0.4922, 0.0645], ["S", 0.4977, 0.159, 0.004], ["S", 0.4977, 0.1601, 0.1253], ["W", 0.9975, 0.8258, 0.0643], ["S", 0.6638, 0.492, 0.0037], ["S", 0.6635, 0.4922, 0.1249], ["W", 0.9974, 0.3261, 0.0648], ["S", 0.664, 0.9926, 0.0041], ["S", 0.6645, 0.9926, 0.1249], ["O", 0.6757, 0.311, 0.7575], ["N", 0.944, 0.0708, 0.5859], ["O", 0.3987, 0.9392, 0.6318], ["O", 0.9647, 0.4383, 0.8207], ["N", 0.6323, 0.0896, 0.3528], ["Zr", 0.0341, 0.3012, 0.8158], ["O", 0.2466, 0.7745, 0.7818], ["O", 0.8199, 0.2547, 0.2811], ["Be", 0.2071, 0.5056, 0.587], ["O", 0.2912, 0.4041, 0.383], ["Be", 0.5199, 0.2273, 0.7724], ["Zr", 0.838, 0.148, 0.3434], ["Be", 0.0856, 0.4254, 0.5006], ["Zr", 0.1377, 0.4557, 0.3982], ["N", 0.3181, 0.6713, 0.5637], ["O", 0.9712, 0.6784, 0.7396], ["O", 0.4082, 0.8083, 0.2815], ["Zr", 0.0784, 0.0648, 0.7157], ["O", 0.1975, 0.1322, 0.5105], ["Be", 0.737, 0.5524, 0.3505], ["Zr", 0.6789, 0.8678, 0.4615], ["O", 0.7619, 0.8235, 0.5263], ["Be", 0.9779, 0.3943, 0.6534], ["N", 0.8621, 0.2314, 0.64], ["O", 0.3929, 0.2405, 0.796], ["Be", 0.9763, 0.9913, 0.3988], ["Zr", 0.344, 0.6885, 0.8205], ["Zr", 0.8636, 0.728, 0.4858], ["Be", 0.4403, 0.9448, 0.2519], ["O", 0.1183, 0.2318, 0.663], ["O", 0.2868, 0.6479, 0.3698], ["Zr", 0.5133, 0.8669, 0.3555], ["Be", 0.2485, 0.0985, 0.3687], ["O", 0.3381, 0.4532, 0.7002], ["O", 0.0111, 0.8757, 0.5427], ["Be", 0.225, 0.3007, 0.498], ["O", 0.8585, 0.5287, 0.3722], ["O", 0.5746, 0.4652, 0.3558], ["Zr", 0.7259, 0.9652, 0.7556], ["O", 0.9776, 0.13, 0.3957], ["O", 0.5899, 0.0617, 0.2389], ["Be", 0.8692, 0.4199, 0.539], ["Be", 0.1998, 0.3942, 0.6701], ["O", 0.7426, 0.9323, 0.335], ["O", 0.5602, 0.2529, 0.29], ["O", 0.2239, 0.483, 0.7963], ["Zr", 0.7147, 0.241, 0.6846], ["Zr", 0.3561, 0.401, 0.7762], ["N", 0.6517, 0.3035, 0.4242], ["O", 0.6584, 0.5709, 0.4655], ["Be", 0.344, 0.1941, 0.4748], ["Be", 0.9432, 0.1971, 0.444], ["O", 0.0858, 0.9765, 0.3623], ["N", 0.87, 0.5379, 0.5034], ["Be", 0.1303, 0.8051, 0.7502], ["O", 0.3213, 0.1215, 0.4213], ["O", 0.102, 0.3126, 0.4686], ["O", 0.8864, 0.0222, 0.6987], ["O", 0.1262, 0.0009, 0.6479], ["O", 0.0029, 0.6692, 0.6292], ["O", 0.4737, 0.58, 0.8254], ["O", 0.6075, 0.9961, 0.5662], ["O", 0.7749, 0.8704, 0.8232], ["Zr", 0.4034, 0.8933, 0.7217], ["O", 0.9036, 0.4484, 0.695], ["Be", 0.1624, 0.9746, 0.5215], ["O", 0.8084, 0.7107, 0.3346], ["Zr", 0.2342, 0.3319, 0.308], ["O", 0.5889, 0.7303, 0.3877], ["Zr", 0.4826, 0.8072, 0.6061], ["N", 0.4687, 0.6538, 0.4791], ["Be", 0.8071, 0.3819, 0.4013], ["N", 0.5093, 0.9105, 0.4431], ["O", 0.6976, 0.768, 0.7321], ["Zr", 0.3379, 0.7319, 0.4834], ["O", 0.5151, 0.8475, 0.7825], ["N", 0.0532, 0.5189, 0.2392], ["O", 0.5671, 0.4355, 0.5661], ["O", 0.1323, 0.7505, 0.3151], ["N", 0.0915, 0.2678, 0.8866], ["O", 0.1505, 0.9672, 0.7654], ["O", 0.2065, 0.8277, 0.6952], ["Be", 0.7504, 0.8037, 0.3629], ["N", 0.327, 0.2092, 0.3207], ["Zr", 0.1674, 0.8523, 0.6202], ["Zr", 0.4874, 0.5259, 0.4165], ["O", 0.3327, 0.7186, 0.8924], ["O", 0.0416, 0.7516, 0.4438], ["Be", 0.5098, 0.3228, 0.6069], ["O", 0.8505, 0.1418, 0.7917], ["Be", 0.9699, 0.6143, 0.6841], ["Be", 0.3989, 0.142, 0.284], ["Zr", 0.8243, 0.158, 0.5575], ["Be", 0.3033, 0.0782, 0.7797], ["N", 0.0769, 0.3914, 0.3219], ["Zr", 0.1708, 0.1782, 0.5911], ["Zr", 0.8567, 0.4923, 0.779], ["O", 0.9819, 0.3764, 0.5458], ["O", 0.905, 0.3121, 0.4085], ["O", 0.5622, 0.5008, 0.7446], ["Zr", 0.5351, 0.6264, 0.6855], ["Zr", 0.5001, 0.0955, 0.4167], ["O", 0.3635, 0.1903, 0.5996], ["Be", 0.9658, 0.3859, 0.2751], ["O", 0.0325, 0.1119, 0.2871], ["Zr", 0.6482, 0.3849, 0.4924], ["N", 0.2484, 0.3838, 0.5621], ["O", 0.3608, 0.9436, 0.3632], ["Zr", 0.2203, 0.6073, 0.2876], ["O", 0.1376, 0.4746, 0.6426], ["N", 0.8478, 0.8498, 0.4237], ["O", 0.1467, 0.2286, 0.7667], ["O", 0.8184, 0.0872, 0.4816], ["O", 0.7735, 0.5708, 0.8271], ["O", 0.7182, 0.2789, 0.5455], ["Be", 0.0172, 0.6112, 0.4709], ["Be", 0.9002, 0.9256, 0.5569], ["O", 0.3292, 0.5016, 0.269], ["Be", 0.5008, 0.3208, 0.3275], ["Be", 0.2759, 0.8917, 0.3128], ["Zr", 0.6698, 0.6569, 0.8002], ["Be", 0.6525, 0.1822, 0.2867], ["O", 0.3883, 0.3644, 0.4765], ["Zr", 0.4824, 0.0963, 0.5712], ["O", 0.3331, 0.9908, 0.264], ["Zr", 0.4595, 0.5363, 0.5454], ["O", 0.4458, 0.7486, 0.6841], ["O", 0.4298, 0.0714, 0.7556], ["O", 0.5897, 0.2559, 0.6346], ["Be", 0.9316, 0.1291, 0.6465], ["Zr", 0.9984, 0.7528, 0.3655], ["O", 0.6279, 0.0369, 0.7064], ["O", 0.2706, 0.9358, 0.5453], ["O", 0.4676, 0.1688, 0.5005], ["N", 0.5595, 0.667, 0.6106], ["N", 0.1361, 0.5681, 0.4672], ["H", 0.6577, 0.04, 0.2249], ["H", 0.0092, 0.5498, 0.2115], ["H", 0.047, 0.0457, 0.3103], ["H", 0.0044, 0.0679, 0.2535], ["H", 0.1591, 0.3494, 0.9094], ["H", 0.8055, 0.9212, 0.8553], ["H", 0.0521, 0.1801, 0.9089], ["H", 0.3277, 0.7556, 0.9258]]}, "structure_after_r2scan": {"lattice_angstrom": [[10.97, 0.0, 0.0], [-5.485, 9.5, 0.0], [0.0, 0.0, 25.781]], "sites_fractional": [["W", 0.1812, 0.6607, 0.0774], ["S", 0.8487, 0.3285, 0.0162], ["S", 0.8479, 0.3283, 0.1383], ["W", 0.3483, 0.9957, 0.0771], ["S", 0.0152, 0.661, 0.016], ["S", 0.0148, 0.6627, 0.1374], ["W", 0.1822, 0.1619, 0.0769], ["S", 0.8482, 0.8279, 0.0155], ["S", 0.8486, 0.8283, 0.1375], ["W", 0.348, 0.495, 0.0769], ["S", 0.0157, 0.1627, 0.0163], ["S", 0.0149, 0.1611, 0.1379], ["W", 0.5153, 0.8276, 0.0768], ["S", 0.1811, 0.4948, 0.0161], ["S", 0.182, 0.4949, 0.1382], ["W", 0.515, 0.3283, 0.0769], ["S", 0.1823, 0.9957, 0.0159], ["S", 0.181, 0.9949, 0.1378], ["W", 0.6816, 0.6616, 0.0767], ["S", 0.3484, 0.3285, 0.016], ["S", 0.3484, 0.3285, 0.138], ["W", 0.8487, 0.9946, 0.0764], ["S", 0.5147, 0.6612, 0.0158], ["S", 0.5151, 0.6613, 0.1379], ["W", 0.6817, 0.1619, 0.0769], ["S", 0.3479, 0.8281, 0.0167], ["S", 0.3491, 0.8288, 0.1381], ["W", 0.8483, 0.4947, 0.0771], ["S", 0.5149, 0.1616, 0.016], ["S", 0.5151, 0.1626, 0.1378], ["W", 0.0151, 0.8286, 0.0764], ["S", 0.6818, 0.4948, 0.0161], ["S", 0.6815, 0.4951, 0.1378], ["W", 0.0151, 0.3291, 0.0774], ["S", 0.6815, 0.9949, 0.0158], ["S", 0.6832, 0.9945, 0.1368], ["O", 0.6659, 0.3196, 0.7543], ["N", 0.9423, 0.0715, 0.5828], ["O", 0.3876, 0.9329, 0.629], ["O", 0.9531, 0.4433, 0.8199], ["N", 0.6328, 0.0913, 0.3507], ["Zr", 0.0148, 0.3045, 0.8048], ["O", 0.2363, 0.7721, 0.7786], ["O", 0.8186, 0.2531, 0.2787], ["Be", 0.2021, 0.5018, 0.5834], ["O", 0.2929, 0.4052, 0.3783], ["Be", 0.5113, 0.2294, 0.7678], ["Zr", 0.8388, 0.1484, 0.341], ["Be", 0.0831, 0.4238, 0.4969], ["Zr", 0.1377, 0.4529, 0.395], ["N", 0.3156, 0.6682, 0.5607], ["O", 0.9623, 0.6787, 0.7363], ["O", 0.4061, 0.8075, 0.2785], ["Zr", 0.0741, 0.0629, 0.7121], ["O", 0.1972, 0.1316, 0.5077], ["Be", 0.7392, 0.5526, 0.3469], ["Zr", 0.6795, 0.8673, 0.4582], ["O", 0.76, 0.8223, 0.5234], ["Be", 0.9759, 0.3948, 0.651], ["N", 0.8607, 0.2309, 0.6377], ["O", 0.3815, 0.2384, 0.7907], ["Be", 0.9772, 0.9916, 0.3961], ["Zr", 0.3358, 0.6924, 0.8186], ["Zr", 0.8628, 0.7265, 0.4834], ["Be", 0.4382, 0.943, 0.2488], ["O", 0.1145, 0.2297, 0.66], ["O", 0.2836, 0.6466, 0.3653], ["Zr", 0.5134, 0.8668, 0.352], ["Be", 0.2497, 0.1005, 0.3656], ["O", 0.3329, 0.4471, 0.6981], ["O", 0.0105, 0.8765, 0.5412], ["Be", 0.2249, 0.3007, 0.4951], ["O", 0.8598, 0.529, 0.3694], ["O", 0.5772, 0.4653, 0.352], ["Zr", 0.7182, 0.9703, 0.7484], ["O", 0.9767, 0.1293, 0.3934], ["O", 0.5906, 0.0577, 0.2386], ["Be", 0.8703, 0.4209, 0.537], ["Be", 0.1961, 0.3915, 0.6671], ["O", 0.7416, 0.9319, 0.3328], ["O", 0.5598, 0.2539, 0.2854], ["O", 0.2141, 0.4845, 0.7939], ["Zr", 0.7166, 0.2365, 0.6856], ["Zr", 0.3476, 0.4035, 0.7749], ["N", 0.6521, 0.3036, 0.4228], ["O", 0.6582, 0.5708, 0.4632], ["Be", 0.3445, 0.1943, 0.4719], ["Be", 0.9426, 0.1973, 0.4414], ["O", 0.0869, 0.9782, 0.3597], ["N", 0.8714, 0.5392, 0.5008], ["Be", 0.1218, 0.8041, 0.7472], ["O", 0.3228, 0.1239, 0.4182], ["O", 0.1023, 0.3123, 0.4656], ["O", 0.8823, 0.0156, 0.6943], ["O", 0.1225, 0.9995, 0.6446], ["O", 0.9948, 0.6624, 0.6264], ["O", 0.4635, 0.584, 0.8253], ["O", 0.6022, 0.9956, 0.5641], ["O", 0.7771, 0.8947, 0.8179], ["Zr", 0.3922, 0.8896, 0.7168], ["O", 0.9044, 0.4473, 0.6943], ["Be", 0.1607, 0.9736, 0.5181], ["O", 0.8086, 0.711, 0.331], ["Zr", 0.2329, 0.3305, 0.303], ["O", 0.5864, 0.7274, 0.3842], ["Zr", 0.4765, 0.8045, 0.6039], ["N", 0.4664, 0.6507, 0.4756], ["Be", 0.8078, 0.3828, 0.3992], ["N", 0.5081, 0.9082, 0.4392], ["O", 0.6885, 0.7713, 0.7296], ["Zr", 0.337, 0.7301, 0.4804], ["O", 0.5074, 0.8468, 0.779], ["N", 0.0417, 0.5254, 0.2399], ["O", 0.565, 0.4333, 0.5644], ["O", 0.131, 0.7541, 0.3116], ["N", 0.0214, 0.2144, 0.8739], ["O", 0.1459, 0.9668, 0.7627], ["O", 0.1952, 0.8251, 0.6919], ["Be", 0.7486, 0.802, 0.3596], ["N", 0.3281, 0.2106, 0.317], ["Zr", 0.1572, 0.8468, 0.6159], ["Zr", 0.488, 0.5231, 0.4128], ["O", 0.3285, 0.731, 0.8906], ["O", 0.0415, 0.7528, 0.4412], ["Be", 0.5131, 0.3236, 0.6069], ["O", 0.8356, 0.1769, 0.7645], ["Be", 0.9658, 0.6106, 0.682], ["Be", 0.3987, 0.1429, 0.2796], ["Zr", 0.8198, 0.1567, 0.555], ["Be", 0.2987, 0.0756, 0.776], ["N", 0.0768, 0.389, 0.3186], ["Zr", 0.1689, 0.1762, 0.5878], ["Zr", 0.8445, 0.4982, 0.7774], ["O", 0.9826, 0.3765, 0.5429], ["O", 0.905, 0.312, 0.4057], ["O", 0.5563, 0.508, 0.7465], ["Zr", 0.5281, 0.6256, 0.6837], ["Zr", 0.4999, 0.0947, 0.4138], ["O", 0.3642, 0.1925, 0.5994], ["Be", 0.9627, 0.3858, 0.2739], ["O", 0.0321, 0.1112, 0.2842], ["Zr", 0.648, 0.3847, 0.4907], ["N", 0.2469, 0.3818, 0.5592], ["O", 0.3618, 0.9459, 0.3593], ["Zr", 0.2186, 0.6076, 0.2853], ["O", 0.1359, 0.4734, 0.6398], ["N", 0.8474, 0.8485, 0.4206], ["O", 0.1346, 0.2291, 0.7642], ["O", 0.8172, 0.0872, 0.4789], ["O", 0.7689, 0.5862, 0.825], ["O", 0.7193, 0.2811, 0.5438], ["Be", 0.0189, 0.6131, 0.468], ["Be", 0.8977, 0.9253, 0.5541], ["O", 0.3226, 0.5006, 0.2633], ["Be", 0.5018, 0.3232, 0.3226], ["Be", 0.2752, 0.8929, 0.3094], ["Zr", 0.661, 0.6696, 0.7999], ["Be", 0.651, 0.1815, 0.2856], ["O", 0.3877, 0.3638, 0.4736], ["Zr", 0.4775, 0.0952, 0.5698], ["O", 0.3322, 0.9912, 0.26], ["Zr", 0.4586, 0.5361, 0.5429], ["O", 0.4298, 0.7388, 0.6815], ["O", 0.4274, 0.0708, 0.7529], ["O", 0.5919, 0.2552, 0.6347], ["Be", 0.9319, 0.1298, 0.6432], ["Zr", 0.9978, 0.7543, 0.3627], ["O", 0.6129, 0.0225, 0.6966], ["O", 0.2675, 0.935, 0.5429], ["O", 0.4656, 0.1682, 0.499], ["N", 0.5557, 0.6658, 0.6088], ["N", 0.1361, 0.5673, 0.4634], ["H", 0.6585, 0.0294, 0.231], ["H", 0.9875, 0.5725, 0.2278], ["H", 0.048, 0.0461, 0.3076], ["H", 0.0039, 0.066, 0.2507], ["H", 0.006, 0.2421, 0.9097], ["H", 0.8207, 0.9505, 0.8485], ["H", 0.0671, 0.1543, 0.8783], ["H", 0.3213, 0.7642, 0.9243]]}, "definitions": "The barrier for holes is the channel's valence edge less the insulator's, and that for electrons is the insulator's conduction edge less the channel's. By our own rule, the glass's valence edge passes over one filled level for every 20 anions, which in oxides usually puts it 0.2 to 0.7 eV under the highest, and with nitrogen can put it further. Its conduction edge passes over up to as many empty levels that are spread over fewer than ten atoms.", "run_times": ["r²SCAN and HSE06 on the channel in our DFT code, 2 runs (3 to 12 atoms): 22 to 28 s each on 16 vCPUs (AMD EPYC, Intel Xeon).", "melt, quench and vibrations of the glass with PET-MAD, 6 runs (118 atoms): 1,727 to 2,788 s each on 4 vCPUs (AMD EPYC).", "r²SCAN relaxation of the glass in our DFT code, 6 runs (118 atoms): 115 to 285 s each on 16 vCPUs (AMD EPYC, Intel Xeon).", "levels of the glass in our DFT code, once with HSE06 and twice with dielectric-dependent PBE0, 6 runs (118 atoms): 166 to 316 s each on 16 vCPUs (AMD EPYC, Intel Xeon).", "melt and quench of the film with PET-MAD, 16 runs (144 atoms): 1,504 to 3,617 s each on 4 vCPUs (AMD EPYC, Intel Xeon).", "relaxation of the sheet on the film with PET-MAD and D3, 16 runs (180 atoms): 311 to 709 s each on 4 vCPUs (AMD EPYC, Intel Xeon).", "r²SCAN+rVV10 relaxation of the stack in our DFT code, 16 runs (180 atoms): 58 to 144 s each on 16 vCPUs (AMD EPYC, Intel Xeon)."]}